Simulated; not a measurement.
{"material": "amorphous Al₄₉Ta₃₀Hf₂₁ oxide", "family": "amorphous high-κ oxides", "design": {"base": "Al", "second": "Hf", "second_percent": 21, "third": "Ta", "third_percent": 30, "fourth": null, "fourth_percent": 0, "nitrogen": 0}, "nominal_atomic_percent": {"Al": 16.87, "Hf": 7.23, "O": 65.58, "Ta": 10.33}, "method": "One cell of this glass, which learned potentials quenched from the melt and DFT then relaxed. One cell's values scatter about the glass's. Springs kept the hot anions from pairing. So fast a quench leaves more disorder than a real glass has, and the composition may really crystallise or unmix. VASP then calculated the cells in r²SCAN+rVV10 at one k-point, without spin. A cell counts as relaxed if no force is over 0.15 eV/Å. A learned potential proposes how the ions follow a strain or a field, and directions in which it slides are pinned. That can leave one cell's modulus a fifth too high. The moduli are Voigt's averages, an upper bound. Neighbours are counted within 1.32 times the cation's usual distance to its three nearest anions, and their means are over the cations. The mean bond length averages each kind of bond's median. The formation energy is from the elements' crystals and molecules, whose runs had their own cutoff and k-meshes, with no correction. The electrons' responses are plain r²SCAN's. The spectrum is of independent electrons on a finer mesh, with the empty bands raised by HSE06's shift. Tauc's line is fitted where α is 30,000 to 200,000 per cm, and no gap is given where it ends well below the cells' lowest transitions. The index is at 633 nm, from ε∞ in a finite field, with that spectrum's dispersion.", "check_against_measurements": {"summary": "Against measurements on dense films and bulk glasses of oxides and oxynitrides, this method's mean error, and its root-mean-square error in a change, were: density 1% low and 5% (45 cases); Young's modulus 18% low and 21% (29 cases); index 1% high and 3% (34 cases); dielectric constant κ 3% low and 37% (76 cases); Tauc gap 13% low and 23% (31 cases, and 1 with no value). Over amorphous materials of all sorts, they were 1% high and 2% for 50 bond lengths, and 1% high and 13% for 53 coordination numbers. No formation energy or thermal conductivity was compared.", "properties": {"density": {"bar": "met", "least_change_taken_as_resolved": "12%"}, "Young's modulus": {"bar": "missed, with an error in a change of 21% (23% among films), against a bar of 11% and 64% for predicting no change", "least_change_taken_as_resolved": "26%"}, "refractive index": {"bar": "missed, with an error in a change of 4.1% among films, against a bar of 3.5% and 19% for predicting no change", "least_change_taken_as_resolved": "7%"}, "dielectric constant κ": {"bar": "missed, with an error in a change of 37% (45% among films), against a bar of 15% and 90% for predicting no change", "least_change_taken_as_resolved": "57%"}, "Tauc gap": {"bar": "missed, with an error in a change of 23%, against a bar of 9% and 39% for predicting no change", "least_change_taken_as_resolved": "26%"}, "mean bond length": {"bar": "missed, with an error in a change of 2.7% among films, against a bar of 2% and 22% for predicting no change", "least_change_taken_as_resolved": "4%"}, "mean coordination number": {"bar": "missed, with an error in a change of 13% (15% among films), against a bar of 10% and 69% for predicting no change", "least_change_taken_as_resolved": "17%"}}}, "atoms_in_the_cell": {"Al": 16, "Hf": 8, "O": 65, "Ta": 10}, "density_g_per_cm3": 6.488, "youngs_modulus_gpa": 129.017, "mean_coordination": 5.353, "mean_bond_length_angstrom": 1.949, "formation_energy_ev_per_atom": -3.25, "bulk_modulus_gpa": 105.466, "shear_modulus_gpa": 49.771, "failures": [], "structure_from_the_learned_potential": {"cubic_cell_side_angstrom": 10.674, "positions_angstrom": {"Al": [[4.779, 0.81, 3.721], [4.586, 5.081, 5.588], [6.041, 9.544, 8.404], [6.609, 3.167, 8.83], [6.844, 10.293, 2.565], [4.158, 4.75, 9.494], [3.698, 9.807, 1.239], [7.983, 0.899, 7.175], [9.589, 3.516, 3.657], [3.279, 6.849, 4.038], [5.642, 6.404, 8.026], [0.776, 4.441, 1.568], [2.685, 9.53, 4.506], [8.92, 9.826, 9.266], [1.337, 10.476, 10.602], [4.033, 1.489, 9.718]], "Hf": [[6.956, 2.542, 1.211], [5.783, 8.759, 5.591], [1.802, 1.475, 2.727], [7.605, 5.857, 5.096], [3.433, 2.074, 5.923], [7.192, 2.666, 5.023], [3.181, 9.997, 7.746], [2.677, 7.174, 0.421]], "O": [[7.123, 2.453, 7.288], [9.92, 7.695, 1.542], [6.657, 6.349, 3.407], [3.366, 2.041, 3.912], [7.226, 9.768, 9.788], [3.001, 6.079, 5.755], [10.174, 9.712, 10.458], [4.084, 3.75, 6.598], [9.797, 5.841, 9.57], [7.677, 7.992, 5.571], [10.027, 9.621, 5.919], [4.04, 5.561, 0.361], [5.856, 4.753, 8.79], [10.423, 4.916, 2.973], [3.855, 7.173, 2.283], [1.466, 2.432, 6.491], [3.404, 10.413, 2.973], [0.224, 6.712, 6.939], [10.63, 2.052, 3.758], [1.789, 9.929, 9.022], [5.995, 1.249, 2.386], [4.235, 5.318, 3.819], [9.07, 8.512, 8.149], [1.338, 6.122, 1.599], [3.098, 0.692, 0.424], [3.112, 3.324, 9.504], [8.702, 1.199, 5.568], [6.238, 4.345, 5.185], [4.81, 8.747, 7.332], [6.312, 7.705, 8.989], [6.017, 10.08, 4.105], [8.994, 0.772, 8.594], [8.009, 2.928, 3.027], [4.758, 10.617, 9.007], [1.697, 7.716, 3.876], [3.116, 1.46, 8.037], [4.053, 8.315, 4.659], [1.382, 4.778, 7.961], [0.792, 1.603, 9.675], [6.484, 6.73, 0.905], [5.835, 4.063, 1.699], [1.89, 3.202, 1.922], [10.314, 9.112, 3.396], [8.49, 5.995, 7.053], [4.316, 8.419, 10.595], [5.754, 6.466, 6.238], [7.944, 3.272, 9.983], [1.864, 7.093, 9.294], [10.312, 3.564, 0.552], [8.612, 1.224, 0.697], [8.613, 0.103, 3.1], [0.491, 0.351, 1.571], [5.471, 9.676, 1.518], [8.803, 4.117, 5.12], [5.608, 2.298, 10.066], [10.132, 3.257, 8.348], [7.766, 9.141, 1.504], [2.197, 8.451, 6.75], [6.911, 10.181, 7.005], [9.594, 6.797, 4.556], [3.493, 10.629, 5.76], [2.067, 9.046, 0.955], [3.902, 6.082, 8.275], [1.285, 0.05, 4.392], [5.473, 1.706, 5.13]], "Ta": [[6.228, 8.398, 0.219], [0.09, 7.014, 3.072], [1.553, 2.84, 8.302], [5.285, 5.791, 2.166], [10.031, 0.195, 4.444], [9.614, 2.252, 10.132], [2.186, 6.731, 7.442], [10.014, 5.192, 8.0], [9.4, 7.936, 6.463], [9.628, 9.623, 1.648]]}}, "structure_relaxed_by_dft": {"cubic_cell_side_angstrom": 10.642, "positions_angstrom": {"Al": [[4.765, 0.788, 3.738], [4.577, 5.061, 5.573], [6.012, 9.511, 8.4], [6.596, 3.171, 8.811], [6.825, 10.267, 2.566], [4.149, 4.723, 9.453], [3.687, 9.768, 1.238], [7.943, 0.908, 7.149], [9.584, 3.518, 3.656], [3.256, 6.81, 4.018], [5.612, 6.408, 8.004], [0.781, 4.432, 1.562], [2.673, 9.475, 4.509], [8.9, 9.793, 9.223], [1.33, 10.447, 10.575], [4.007, 1.489, 9.697]], "Hf": [[6.938, 2.538, 1.211], [5.75, 8.733, 5.594], [1.831, 1.479, 2.703], [7.582, 5.846, 5.068], [3.463, 2.059, 5.923], [7.179, 2.658, 4.978], [3.174, 9.957, 7.722], [2.666, 7.162, 0.4]], "O": [[7.105, 2.465, 7.271], [9.875, 7.698, 1.516], [6.609, 6.356, 3.401], [3.367, 2.038, 3.918], [7.217, 9.751, 9.76], [2.991, 6.046, 5.732], [10.152, 9.697, 10.413], [4.085, 3.742, 6.612], [9.765, 5.818, 9.548], [7.643, 7.981, 5.548], [10.01, 9.605, 5.904], [4.015, 5.543, 0.348], [5.851, 4.76, 8.771], [10.399, 4.918, 2.964], [3.82, 7.153, 2.275], [1.469, 2.413, 6.438], [3.393, 10.374, 2.97], [0.208, 6.676, 6.901], [10.622, 2.058, 3.735], [1.797, 9.877, 9.008], [5.987, 1.263, 2.415], [4.209, 5.279, 3.802], [9.048, 8.478, 8.124], [1.324, 6.117, 1.575], [3.077, 0.697, 0.442], [3.089, 3.307, 9.462], [8.681, 1.207, 5.555], [6.22, 4.331, 5.16], [4.777, 8.679, 7.348], [6.302, 7.689, 8.98], [5.997, 10.038, 4.097], [8.973, 0.771, 8.556], [8.012, 2.946, 2.998], [4.738, 10.589, 8.995], [1.683, 7.696, 3.867], [3.104, 1.441, 8.006], [4.041, 8.265, 4.645], [1.355, 4.763, 7.912], [0.796, 1.565, 9.639], [6.462, 6.688, 0.895], [5.794, 4.029, 1.716], [1.927, 3.225, 1.926], [10.303, 9.118, 3.37], [8.44, 5.993, 7.029], [4.301, 8.402, 10.579], [5.733, 6.455, 6.215], [7.93, 3.236, 9.972], [1.837, 7.08, 9.244], [10.293, 3.52, 0.572], [8.576, 1.161, 0.71], [8.579, 0.117, 3.105], [0.493, 0.378, 1.56], [5.455, 9.676, 1.509], [8.791, 4.103, 5.121], [5.575, 2.311, 10.036], [10.108, 3.226, 8.34], [7.73, 9.096, 1.52], [2.168, 8.441, 6.678], [6.865, 10.157, 6.991], [9.545, 6.796, 4.528], [3.547, 10.576, 5.731], [2.048, 9.017, 0.964], [3.877, 6.057, 8.245], [1.309, 0.056, 4.401], [5.469, 1.69, 5.146]], "Ta": [[6.235, 8.378, 0.237], [0.085, 7.005, 3.037], [1.539, 2.825, 8.25], [5.251, 5.767, 2.151], [10.024, 0.214, 4.437], [9.601, 2.201, 10.114], [2.162, 6.713, 7.399], [9.954, 5.162, 7.971], [9.368, 7.915, 6.426], [9.593, 9.634, 1.635]]}}, "run_times": ["melt and quench on the learned potential PET-MAD-S 1.6 (with VASP's single points, to correct its pressure), 6 runs (96 to 102 atoms): 5,918 to 6,504 s each on 4 vCPUs (AMD EPYC).", "r²SCAN+rVV10 relaxation in VASP, 6 runs (96 to 102 atoms): 287 to 862 s each on 16 vCPUs (AMD EPYC).", "r²SCAN response to a field in VASP, 4 runs (96 to 102 atoms): 714 to 1,773 s each on 16 vCPUs (AMD EPYC, Intel Xeon).", "r²SCAN+rVV10 force constants in VASP, 4 runs (96 to 102 atoms): 488 to 749 s each on 16 vCPUs (AMD EPYC).", "r²SCAN+rVV10 elastic constants in VASP, 6 runs (96 to 102 atoms): 841 to 1,891 s each on 16 vCPUs (AMD EPYC).", "HSE06 levels in VASP, 4 runs (96 to 102 atoms): 171 to 301 s each on 16 vCPUs (AMD EPYC).", "r²SCAN optical spectrum in VASP, 4 runs (96 to 102 atoms): 482 to 840 s each on 16 vCPUs (AMD EPYC)."]}